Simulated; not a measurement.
{"formula": "PtTe2", "space_group": "Pnma", "property": "band gap", "method": {"name": "HSE06, without phonons or spin–orbit coupling, but for the values that name the coupling", "program": "dft", "known_error": "In our tests HSE06 closed several narrow gaps, of up to 0.3 eV, and an optical one of 0.75 eV. A zero can also be false where the real crystal has a lower symmetry."}, "notes": ["The calculation keeps the crystal's symmetry, so it could miss a gap that needs orbitals or charges to order, or atoms to pair."], "structure": {"cell": {"a": 13.92, "b": 4.047, "c": 5.352}, "sites": [["Pt", "4c", 0.1274, 0.25, 0.0046], ["Te", "4c", 0.3056, 0.25, 0.2225], ["Te", "4c", 0.4563, 0.25, 0.7554]], "relaxed_in": "r²SCAN+rVV10", "starting_structure": "a calculated one from the Alexandria database"}, "values": {"band_gap_eV": 0.0, "band_gap_with_spin_orbit_eV": 0.0}, "measured": ["Measured on PtTe2 (1T monolayer, P-3m1): band gap 0.51 eV (monolayer, film, scanning tunneling spectroscopy).", "Measured on PtTe2 (layered 1T, P-3m1): band gap 0.5 eV (monolayer, scanning tunneling spectroscopy)."], "ground_state": {"method": "r²SCAN+rVV10", "program": "dft", "energy_above_hull_meV_per_atom": 66, "band_gap_eV": 0.0, "band_gap_with_spin_orbit_eV": 0.0, "magnetic_order": "none"}, "notes_on_the_results": {"notes": ["When HSE06 is made self-consistent with spin–orbit coupling, there is still no gap.", "The remaining notes are on the crystal's structure and ground state.", "The crystal lies 66 meV per atom above another structure of this formula, a measured one (COD 1537197) in space group P-3m1."]}, "run_times": {"this_property": ["HSE06 single point with band energies (12 atoms, 64 k-points, bands at 12 k-points): 56 s on 16 vCPUs (Intel Xeon).", "HSE06 single point (12 atoms, 64 k-points): 67 s on 16 vCPUs (AMD EPYC).", "r²SCAN+SOC single point with band energies (12 atoms, 84 k-points, with a search for the band edges over many further k-points): 32 s on 16 vCPUs (Intel Xeon).", "HSE06+SOC single point with band energies (12 atoms, 64 k-points, bands at 5 k-points): 9.0 min on 16 vCPUs (Intel Xeon).", "r²SCAN single point (12 atoms, 40 k-points): 24 s on 4 vCPUs (AMD EPYC).", "r²SCAN single point (12 atoms, 288 k-points): 8 s on 16 vCPUs (Intel Xeon).", "r²SCAN single point with band energies (12 atoms, 140 k-points, bands at 138 k-points): 36 s on 16 vCPUs (Intel Xeon).", "Together these used 3.3 vCPU-hours."]}}